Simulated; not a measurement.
{"series": "A free film of monoclinic (P2₁/c) ZrO2 with (100) faces, 6 layers of cations thick, at its crystal's own lattice, with n × (O replaced by NH) on each face of the cell", "what_changes": "the number n", "about": "These values are gathered from the members' own records, and the series may have further members that aren't given here. A pair of members is compared in the methods that have both. The methods disagree on it if two put it in opposite orders, each by more than any stated margin, and it's otherwise too close to tell if one is within that margin. Signs are counted likewise. A percentage is null where the mean size is within the margin. Agreement between methods doesn't show that they're right.", "quantities": [{"quantity": "the mean surface energy of its two faces, against free NH3 and H2O at 0 K, in J/m²", "methods_and_checks": ["Single points, in VASP unless another code is named, on r²SCAN+rVV10 structures that the learned potential PET-MAD searched, at 0 K with static nuclei. One-shot HSE06 is HSE06's energy and levels on r²SCAN+rVV10's orbitals, without self-consistency. It hasn't been checked against measurements. A search with twice the effort, from another seed, found a lower form, by over 0.02 J/m², in 3 of 34 films with an ending or moved ions that keep their phase. The largest gain was 0.09 J/m², or 8% of their mean surface energy. The records give the forms so found, but a film with no such start may have missed as much."], "members": [{"member": "n = 1", "r²SCAN+rVV10": 2.636, "r²SCAN": 2.438, "PBEsol": 2.189, "LDA": 2.392, "one-shot HSE06": 2.243, "HSE06": 2.243}, {"member": "n = 2", "r²SCAN+rVV10": 2.977, "r²SCAN": 2.796, "PBEsol": 2.506, "LDA": 2.707, "one-shot HSE06": 2.578, "HSE06": 2.578}], "agreement": {"margin": 0.02, "all methods": {"on_each_member's_sign": {"agree": 2, "disagree": 0}, "on_each_pair's_order": {"agree": 1, "disagree": 0}}, "r²SCAN against r²SCAN+rVV10": {"on_each_member's_sign": {"agree": 2, "disagree": 0}, "on_each_pair's_order": {"agree": 1, "disagree": 0}, "mean_difference": -0.19, "mean_absolute_difference_as_percent_of_the_mean_size": 6.8, "mean_absolute_difference_in_changes_between_members_as_percent_of_their_mean_size": 5.0}, "PBEsol against r²SCAN+rVV10": {"on_each_member's_sign": {"agree": 2, "disagree": 0}, "on_each_pair's_order": {"agree": 1, "disagree": 0}, "mean_difference": -0.459, "mean_absolute_difference_as_percent_of_the_mean_size": 16.4, "mean_absolute_difference_in_changes_between_members_as_percent_of_their_mean_size": 7.0}, "LDA against r²SCAN+rVV10": {"on_each_member's_sign": {"agree": 2, "disagree": 0}, "on_each_pair's_order": {"agree": 1, "disagree": 0}, "mean_difference": -0.257, "mean_absolute_difference_as_percent_of_the_mean_size": 9.2, "mean_absolute_difference_in_changes_between_members_as_percent_of_their_mean_size": 7.6}, "one-shot HSE06 against r²SCAN+rVV10": {"on_each_member's_sign": {"agree": 2, "disagree": 0}, "on_each_pair's_order": {"agree": 1, "disagree": 0}, "mean_difference": -0.396, "mean_absolute_difference_as_percent_of_the_mean_size": 14.1, "mean_absolute_difference_in_changes_between_members_as_percent_of_their_mean_size": 1.8}, "HSE06 against r²SCAN+rVV10": {"on_each_member's_sign": {"agree": 2, "disagree": 0}, "on_each_pair's_order": {"agree": 1, "disagree": 0}, "mean_difference": -0.396, "mean_absolute_difference_as_percent_of_the_mean_size": 14.1, "mean_absolute_difference_in_changes_between_members_as_percent_of_their_mean_size": 1.8}}}, {"quantity": "the film's energy over the compound's usual crystal, against free NH3 and H2O at 0 K, in meV per cation", "methods_and_checks": ["Single points, in VASP unless another code is named, on r²SCAN+rVV10 structures that the learned potential PET-MAD searched, at 0 K with static nuclei. One-shot HSE06 is HSE06's energy and levels on r²SCAN+rVV10's orbitals, without self-consistency. It hasn't been checked against measurements. A search with twice the effort, from another seed, found a lower form, by over 0.02 J/m², in 3 of 34 films with an ending or moved ions that keep their phase. The largest gain was 0.09 J/m², or 8% of their mean surface energy. The records give the forms so found, but a film with no such start may have missed as much."], "members": [{"member": "n = 1", "r²SCAN+rVV10": 759.4, "r²SCAN": 702.3, "PBEsol": 630.5, "LDA": 688.9, "one-shot HSE06": 646.1, "HSE06": 646.0}, {"member": "n = 2", "r²SCAN+rVV10": 857.5, "r²SCAN": 805.5, "PBEsol": 722.0, "LDA": 779.7, "one-shot HSE06": 742.8, "HSE06": 742.7}], "agreement": {"margin": 3.0, "all methods": {"on_each_member's_sign": {"agree": 2, "disagree": 0}, "on_each_pair's_order": {"agree": 1, "disagree": 0}}, "r²SCAN against r²SCAN+rVV10": {"on_each_member's_sign": {"agree": 2, "disagree": 0}, "on_each_pair's_order": {"agree": 1, "disagree": 0}, "mean_difference": -54.6, "mean_absolute_difference_as_percent_of_the_mean_size": 6.7, "mean_absolute_difference_in_changes_between_members_as_percent_of_their_mean_size": 5.2}, "PBEsol against r²SCAN+rVV10": {"on_each_member's_sign": {"agree": 2, "disagree": 0}, "on_each_pair's_order": {"agree": 1, "disagree": 0}, "mean_difference": -132.0, "mean_absolute_difference_as_percent_of_the_mean_size": 16.4, "mean_absolute_difference_in_changes_between_members_as_percent_of_their_mean_size": 6.7}, "LDA against r²SCAN+rVV10": {"on_each_member's_sign": {"agree": 2, "disagree": 0}, "on_each_pair's_order": {"agree": 1, "disagree": 0}, "mean_difference": -74.1, "mean_absolute_difference_as_percent_of_the_mean_size": 9.2, "mean_absolute_difference_in_changes_between_members_as_percent_of_their_mean_size": 7.4}, "one-shot HSE06 against r²SCAN+rVV10": {"on_each_member's_sign": {"agree": 2, "disagree": 0}, "on_each_pair's_order": {"agree": 1, "disagree": 0}, "mean_difference": -114.0, "mean_absolute_difference_as_percent_of_the_mean_size": 14.1, "mean_absolute_difference_in_changes_between_members_as_percent_of_their_mean_size": 1.4}, "HSE06 against r²SCAN+rVV10": {"on_each_member's_sign": {"agree": 2, "disagree": 0}, "on_each_pair's_order": {"agree": 1, "disagree": 0}, "mean_difference": -114.0, "mean_absolute_difference_as_percent_of_the_mean_size": 14.1, "mean_absolute_difference_in_changes_between_members_as_percent_of_their_mean_size": 1.4}}}, {"quantity": "the film's gap, in eV", "methods_and_checks": ["Single points, in VASP unless another code is named, on r²SCAN+rVV10 structures that the learned potential PET-MAD searched, at 0 K with static nuclei. One-shot HSE06 is HSE06's energy and levels on r²SCAN+rVV10's orbitals, without self-consistency. The crystals' ionisation energies in HSE06, one-shot or self-consistent, against 9 from photoemission on oxides and GaN: 7% off on average (our mark is 10%), and 3 are too large in size; the changes between them are 71% off (mark 50%), and 24 of 27 go the right way. This missed our marks. A search with twice the effort, from another seed, found a lower form, by over 0.02 J/m², in 3 of 34 films with an ending or moved ions that keep their phase. The largest gain was 0.09 J/m², or 8% of their mean surface energy. The records give the forms so found, but a film with no such start may have missed as much. With hydrogen on the faces, the levels depend on which of several nearly tied arrangements is lowest. In 33 of our first 94 watered films with several forms, those within 0.1 eV of each other differed by over 0.5 eV in the vacuum's step, and by up to 1.9 eV, or 30% of an ionisation energy. One-shot gaps are wider than self-consistent ones by 10% in TiO2, 32% in CeO2, and within 5% of them in our other compounds that had both."], "members": [{"member": "n = 1", "r²SCAN+rVV10": 4.09, "one-shot HSE06": 5.15, "HSE06": 5.09}, {"member": "n = 2", "r²SCAN+rVV10": 3.8, "one-shot HSE06": 4.84, "HSE06": 4.78}], "agreement": {"margin": 0.05, "all methods": {"on_each_member's_sign": {"agree": 2, "disagree": 0}, "on_each_pair's_order": {"agree": 1, "disagree": 0}}, "one-shot HSE06 against r²SCAN+rVV10": {"on_each_member's_sign": {"agree": 2, "disagree": 0}, "on_each_pair's_order": {"agree": 1, "disagree": 0}, "mean_difference": 1.05, "mean_absolute_difference_as_percent_of_the_mean_size": 26.6, "mean_absolute_difference_in_changes_between_members_as_percent_of_their_mean_size": 6.9}, "HSE06 against r²SCAN+rVV10": {"on_each_member's_sign": {"agree": 2, "disagree": 0}, "on_each_pair's_order": {"agree": 1, "disagree": 0}, "mean_difference": 0.99, "mean_absolute_difference_as_percent_of_the_mean_size": 25.1, "mean_absolute_difference_in_changes_between_members_as_percent_of_their_mean_size": 6.9}}}, {"quantity": "the crystal's ionisation energy through the film's faces, as their mean, in eV", "methods_and_checks": ["Single points, in VASP unless another code is named, on r²SCAN+rVV10 structures that the learned potential PET-MAD searched, at 0 K with static nuclei. One-shot HSE06 is HSE06's energy and levels on r²SCAN+rVV10's orbitals, without self-consistency. The crystals' ionisation energies in HSE06, one-shot or self-consistent, against 9 from photoemission on oxides and GaN: 7% off on average (our mark is 10%), and 3 are too large in size; the changes between them are 71% off (mark 50%), and 24 of 27 go the right way. This missed our marks. A search with twice the effort, from another seed, found a lower form, by over 0.02 J/m², in 3 of 34 films with an ending or moved ions that keep their phase. The largest gain was 0.09 J/m², or 8% of their mean surface energy. The records give the forms so found, but a film with no such start may have missed as much. With hydrogen on the faces, the levels depend on which of several nearly tied arrangements is lowest. In 33 of our first 94 watered films with several forms, those within 0.1 eV of each other differed by over 0.5 eV in the vacuum's step, and by up to 1.9 eV, or 30% of an ionisation energy. One-shot gaps are wider than self-consistent ones by 10% in TiO2, 32% in CeO2, and within 5% of them in our other compounds that had both."], "members": [{"member": "n = 1", "r²SCAN+rVV10": 6.34, "one-shot HSE06": 7.07, "HSE06": 7.02}, {"member": "n = 2", "r²SCAN+rVV10": 6.16, "one-shot HSE06": 6.89, "HSE06": 6.82}], "agreement": {"margin": 0.05, "all methods": {"on_each_member's_sign": {"agree": 2, "disagree": 0}, "on_each_pair's_order": {"agree": 1, "disagree": 0}}, "one-shot HSE06 against r²SCAN+rVV10": {"on_each_member's_sign": {"agree": 2, "disagree": 0}, "on_each_pair's_order": {"agree": 1, "disagree": 0}, "mean_difference": 0.73, "mean_absolute_difference_as_percent_of_the_mean_size": 11.7, "mean_absolute_difference_in_changes_between_members_as_percent_of_their_mean_size": 0.0}, "HSE06 against r²SCAN+rVV10": {"on_each_member's_sign": {"agree": 2, "disagree": 0}, "on_each_pair's_order": {"agree": 1, "disagree": 0}, "mean_difference": 0.67, "mean_absolute_difference_as_percent_of_the_mean_size": 10.7, "mean_absolute_difference_in_changes_between_members_as_percent_of_their_mean_size": 11.1}}}, {"quantity": "the energy of the change from the bare film, against free NH3 and H2O at 0 K, in eV for each (O replaced by NH)", "methods_and_checks": ["Single points, in VASP unless another code is named, on r²SCAN+rVV10 structures that the learned potential PET-MAD searched, at 0 K with static nuclei. One-shot HSE06 is HSE06's energy and levels on r²SCAN+rVV10's orbitals, without self-consistency. It hasn't been checked against measurements. A search with twice the effort, from another seed, found a lower form, by over 0.02 J/m², in 3 of 34 films with an ending or moved ions that keep their phase. The largest gain was 0.09 J/m², or 8% of their mean surface energy. The records give the forms so found, but a film with no such start may have missed as much."], "members": [{"member": "n = 1", "r²SCAN+rVV10": 1.184, "r²SCAN": 1.222, "PBEsol": 1.022, "LDA": 0.991, "one-shot HSE06": 1.066, "HSE06": 1.068}, {"member": "n = 2", "r²SCAN+rVV10": 0.886, "r²SCAN": 0.921, "PBEsol": 0.786, "LDA": 0.768, "one-shot HSE06": 0.823, "HSE06": 0.824}], "agreement": {"margin": 0.03, "all methods": {"on_each_member's_sign": {"agree": 2, "disagree": 0}, "on_each_pair's_order": {"agree": 1, "disagree": 0}}, "r²SCAN against r²SCAN+rVV10": {"on_each_member's_sign": {"agree": 2, "disagree": 0}, "on_each_pair's_order": {"agree": 1, "disagree": 0}, "mean_difference": 0.0365, "mean_absolute_difference_as_percent_of_the_mean_size": 3.5, "mean_absolute_difference_in_changes_between_members_as_percent_of_their_mean_size": 1.0}, "PBEsol against r²SCAN+rVV10": {"on_each_member's_sign": {"agree": 2, "disagree": 0}, "on_each_pair's_order": {"agree": 1, "disagree": 0}, "mean_difference": -0.131, "mean_absolute_difference_as_percent_of_the_mean_size": 12.7, "mean_absolute_difference_in_changes_between_members_as_percent_of_their_mean_size": 20.8}, "LDA against r²SCAN+rVV10": {"on_each_member's_sign": {"agree": 2, "disagree": 0}, "on_each_pair's_order": {"agree": 1, "disagree": 0}, "mean_difference": -0.155, "mean_absolute_difference_as_percent_of_the_mean_size": 15.0, "mean_absolute_difference_in_changes_between_members_as_percent_of_their_mean_size": 25.2}, "one-shot HSE06 against r²SCAN+rVV10": {"on_each_member's_sign": {"agree": 2, "disagree": 0}, "on_each_pair's_order": {"agree": 1, "disagree": 0}, "mean_difference": -0.0905, "mean_absolute_difference_as_percent_of_the_mean_size": 8.7, "mean_absolute_difference_in_changes_between_members_as_percent_of_their_mean_size": 18.5}, "HSE06 against r²SCAN+rVV10": {"on_each_member's_sign": {"agree": 2, "disagree": 0}, "on_each_pair's_order": {"agree": 1, "disagree": 0}, "mean_difference": -0.089, "mean_absolute_difference_as_percent_of_the_mean_size": 8.6, "mean_absolute_difference_in_changes_between_members_as_percent_of_their_mean_size": 18.1}}}, {"quantity": "the mean surface stress, in N/m", "methods_and_checks": ["Single points, in VASP unless another code is named, on r²SCAN+rVV10 structures that the learned potential PET-MAD searched, at 0 K with static nuclei. One-shot HSE06 is HSE06's energy and levels on r²SCAN+rVV10's orbitals, without self-consistency. It hasn't been checked against measurements. A search with twice the effort, from another seed, found a lower form, by over 0.02 J/m², in 3 of 34 films with an ending or moved ions that keep their phase. The largest gain was 0.09 J/m², or 8% of their mean surface energy. The records give the forms so found, but a film with no such start may have missed as much."], "members": [{"member": "n = 1", "r²SCAN+rVV10": -1.31}, {"member": "n = 2", "r²SCAN+rVV10": -1.1}]}]}